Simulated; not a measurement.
{"formula": "TiRh2Pt5", "space_group": "Pbam", "property": "orbital make-up of the electronic states", "method": {"name": "r²SCAN, with Löwdin's projections of the states", "program": "our DFT code", "known_error": "In our tests on 61 crystals, our DFT code and VASP agreed within 0.05 eV on a centre and 1 point on a share nine times in ten, but another choice of orbitals often changes a share by 10 to 60% of itself, and typically moves a centre by 0.1 eV, or by 0.3 for an early metal's d and 0.7 for a metal's p."}, "notes": ["Our DFT code projects the states on free atoms' orbitals, made orthogonal by Löwdin's method, and our own script averages over energy, so counts and shares are approximate.", "A shell's centre is the mean energy of the middle 80% of its filled states, over all its element's atoms, and its marks are the means around their 10% and 90% points. Its count includes its share of the bonds, so a formally empty shell has one too.", "Energies are from the Fermi level, and states are counted down to −12 eV, or −17 for Ti 3d. A shell may have gaps between its marks, so its centre is a mean and needn't be a level. Weight in a distant band can pull a mark far out, and the centre too.", "Densities of states are of both spins, and are converged to about 5%, except beside narrow peaks and in dips. Those at the Fermi level are averaged over about 0.1 eV, so beside a steep edge they take in its tail.", "The rest of the states lies in shells that aren't named, such as most elements' outer s, or in no orbital, as between the atoms. Most metals' empty p shells aren't projected on, so their neighbours' counts and shares take in part of that weight.", "These states are calculated without spin–orbit coupling, which would split Pt 5d."], "values": {"filled_shells": {"Ti 3d": {"electrons_per_atom": 2.7, "centre_eV": -2.85, "lower_mark_eV": -5.8, "upper_mark_eV": -0.6}, "Rh 4d": {"electrons_per_atom": 8.3, "centre_eV": -2.65, "lower_mark_eV": -5.6, "upper_mark_eV": -0.6}, "Pt 5d": {"electrons_per_atom": 8.9, "centre_eV": -3.73, "lower_mark_eV": -6.1, "upper_mark_eV": -1.0}}, "states_at_the_fermi_level_per_eV_per_atom": 0.9, "mean_states_per_eV_per_atom_in_ranges_from_the_fermi_level": {"−1.5 to 0 eV": 1.12, "−0.3 to 0 eV": 0.9, "0 to 0.3 eV": 0.88, "0 to 1.5 eV": 0.69}, "shares_at_the_fermi_level_percent": {"Pt 5d": 57, "Rh 4d": 33, "Ti 3d": 4, "the rest": 6}, "states_at_the_fermi_level_per_eV_per_atom_of_its_element": {"Ti 3d": 0.29, "Rh 4d": 1.19, "Pt 5d": 0.82}}, "structure": {"cell": {"a": 5.478, "b": 11.169, "c": 3.871}, "sites": [["Ti", "2a", 0, 0, 0], ["Rh", "4h", 0.243, 0.1215, 0.5], ["Pt", "2c", 0, 0.5, 0], ["Pt", "4g", 0.0051, 0.7589, 0], ["Pt", "4h", 0.2477, 0.3786, 0.5]], "relaxed_in": "r²SCAN", "starting_structure": "a calculated one from the Alexandria database"}, "ground_state": {"method": "r²SCAN", "program": "our DFT code", "energy_above_hull_meV_per_atom": 27, "magnetic_order": "none"}, "notes_on_the_results": {"notes": ["Within 1.5 eV of the Fermi level the density of states, per eV and atom and averaged over about 0.1 eV, is highest (1.30) at −1.30 eV. Within 1.5 eV of the Fermi level it is lowest (0.47) at +0.70 eV."]}, "run_times": {"this_property": ["Our DFT code, r²SCAN single point with density of states (16 atoms, 252 k-points, 1,224-point k-mesh for the density of states): 2.0 min on 16 vCPUs (Intel Xeon)."]}}